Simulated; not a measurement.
{"formula": "Yb2SnGe2", "space_group": "P4/mbm", "property": "electric field gradients and quadrupole couplings", "method": {"name": "r²SCAN", "program": "dft", "known_error": "In our tests on 74 crystals, 83 quadrupole couplings of various elements lay typically 10% from the measured ones, and within 25% four times in five, though small ones can be far off."}, "notes": ["The gradients are for atoms at rest. Vzz is the tensor's principal value of largest size. A coupling is the size of eQVzz/h, for the isotope's tabulated quadrupole moment Q (Stone, IAEA, INDC(NDS)-0833, 2021).", "Spin–orbit coupling is left out, which can move the gradients at and beside Yb and Sn. In our tests it moved some heavy elements' by next to nothing, and Bi's in Bi₂Se₃ by over half.", "The remaining notes are on the crystal's structure and ground state.", "r²SCAN binds trivalent Yb too weakly, by about 0.6 eV for each Yb atom beyond its usual error, and divalent YbCl₂ by 0.4, in our tests against measurement. It also puts Yb's filled 4f levels too high, which narrows the gap of a compound of divalent Yb or closes it."], "caution": "Some of these results are doubtful; see the notes after them.", "structure": {"cell": {"a": 7.359, "c": 4.28}, "sites": [["Yb", "4g", 0.1772, 0.6772, 0], ["Sn", "2b", 0, 0, 0.5], ["Ge", "4h", 0.3801, 0.8801, 0.5]], "relaxed_in": "r²SCAN", "starting_structure": "a calculated one from the Materials Project"}, "values": {"sites": {"Yb": {"Vzz_1e21_V_per_m2": null}, "Sn": {"Vzz_1e21_V_per_m2": -19.1, "asymmetry": 0.0}, "Ge": {"Vzz_1e21_V_per_m2": -11.9, "asymmetry": 0.14, "Vzz_axis": "along c", "isotope": "73Ge", "quadrupole_coupling_size_MHz": 56.6, "highest_NQR_line_MHz": 9.42}}}, "ground_state": {"method": "r²SCAN", "program": "dft", "energy_above_hull_meV_per_atom": 0, "magnetic_order": "none"}, "notes_on_the_results": {"notes": ["In 10²¹ V/m², Vzz comes out as +9.9 (asymmetry 0.77) at Yb. That isn't given as a value, since the f shell may be partly filled, and this calculation can't be relied on for which of its orbitals are filled.", "By Löwdin's projections, Ge's p orbital along the axis of Vzz holds 1.14 electrons, and the two across it 0.87 each on average. These counts move charge from anions to cations, so they compare only between sites with like neighbours, and to about 0.03 electron. In our tests such counts followed large changes of a gradient, but not always those of about 10%.", "At Sn, a coarser mesh of k-points may change the gradient by up to a quarter, or by 0.04 × 10²¹ V/m² where it is small.", "The remaining notes are on the crystal's structure and ground state.", "Spin–orbit coupling takes the ground state's density of states at the Fermi level from 0.74 to 1.96 per eV per atom. So large a change may come from a sharp peak, and is then unreliable."]}, "run_times": {"this_property": ["r²SCAN single point with electric field gradients (10 atoms, 1,664 k-points): 26 s on 16 vCPUs (AMD EPYC).", "r²SCAN single point with electric field gradients (10 atoms, 792 k-points): 56 s on 4 vCPUs (AMD EPYC).", "r²SCAN single point (10 atoms, 384 k-points): 45 s on 4 vCPUs (AMD EPYC).", "Together these used 14 vCPU-minutes."]}}